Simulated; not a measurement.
{"series": "Ions by the loss of NH2 from Zr(NH2)X, in the gas", "what_changes": "the ligand X", "about": "These values are gathered from the members' own records, and the series may have further members that aren't given here. A pair of members is compared in the methods that have both. The methods disagree on it if two put it in opposite orders, each by more than any stated margin, and it's otherwise too close to tell if one is within that margin. Signs are counted likewise. A percentage is null where the mean size is within the margin. Agreement between methods doesn't show that they're right.", "quantities": [{"quantity": "the threshold at 0 K of dissociative attachment, with the electron on what is lost, in eV", "methods_and_checks": ["A threshold is the least energy that an electron has to bring for the parts at rest, with no barrier or resonance calculated, and a negative one means that the step gives out energy. Single points in PySCF, in a triple-zeta basis with diffuse functions (quadruple zeta for CCSD(T)), on ωB97X-D3(BJ) structures, with a shared spin–orbit shift and, unless the value is vertical, zero-point energy. A member may never have been made. Each ion has the lowest form that any start reached. Other isomers weren't searched for, and may lie lower. Thresholds of attachment aren't checked against measurements."], "members": [{"member": "e⁻ + ZrCp(NH2) → ZrCp + NH2⁻ (X = Cp)", "note": "The doublet of ZrCp lies too close to its quartet to be sure of its spin.", "ωB97M-V": 3.76, "PBE0-D3(BJ)": 3.68, "r²SCAN-D4": 3.68, "B2GP-PLYP-D3(BJ)": 3.88, "CCSD(T)": 3.78}, {"member": "e⁻ + ZrF(NH2) → ZrF + NH2⁻ (X = F)", "note": "The methods disagree on the spin of ZrF: the quartet is lower in PBE0-D3(BJ) and r²SCAN-D4, by up to 0.18 eV. The relaxed ZrF is taken as the doublet in every method. The singlet of ZrF(NH2) lies too close to its triplet to be sure of its spin. Its own record has more doubts.", "ωB97M-V": 3.52, "PBE0-D3(BJ)": 3.91, "r²SCAN-D4": 3.78, "B2GP-PLYP-D3(BJ)": 3.65, "CCSD(T)": 3.42}, {"member": "e⁻ + ZrCl(NH2) → ZrCl + NH2⁻ (X = Cl)", "note": "The singlet of ZrCl(NH2) lies too close to its triplet to be sure of its spin. The doublet of ZrCl lies too close to its quartet to be sure of its spin.", "ωB97M-V": 3.79, "PBE0-D3(BJ)": 3.8, "r²SCAN-D4": 3.74, "B2GP-PLYP-D3(BJ)": 3.89, "CCSD(T)": 3.86}, {"member": "e⁻ + Zr(NH2)2 → Zr(NH2) + NH2⁻ (X = NH2, amido)", "note": "The methods disagree on the spin of Zr(NH2)2: the triplet is lower in PBE0-D3(BJ) and r²SCAN-D4, by up to 0.05 eV. The relaxed Zr(NH2)2 is taken as the singlet in every method. The methods disagree on the spin of Zr(NH2): the quartet is lower in PBE0-D3(BJ) and r²SCAN-D4, by up to 0.06 eV. The relaxed Zr(NH2) is taken as the doublet in every method. Its own record has more doubts.", "ωB97M-V": 3.57, "PBE0-D3(BJ)": 3.78, "r²SCAN-D4": 3.74, "B2GP-PLYP-D3(BJ)": 3.62, "CCSD(T)": 3.47}, {"member": "e⁻ + Zr(NH2)(NMe2) → Zr(NMe2) + NH2⁻ (X = NMe2, dimethylamido)", "note": "The methods disagree on the spin of Zr(NH2)(NMe2): the triplet is lower in PBE0-D3(BJ) and r²SCAN-D4, by up to 0.04 eV. The relaxed Zr(NH2)(NMe2) is taken as the singlet in every method. The methods disagree on the spin of Zr(NMe2): the quartet is lower in r²SCAN-D4, by up to 0.06 eV. The relaxed Zr(NMe2) is taken as the doublet in every method. Its own record has more doubts.", "ωB97M-V": 3.58, "PBE0-D3(BJ)": 3.79, "r²SCAN-D4": 3.78, "B2GP-PLYP-D3(BJ)": 3.6, "CCSD(T)": 3.48}], "agreement": {"margin": 0.05, "all methods": {"on_each_member's_sign": {"agree": 5, "disagree": 0}, "on_each_pair's_order": {"agree": 0, "disagree": 5, "too_close_to_tell": 5}}, "PBE0-D3(BJ) against ωB97M-V": {"on_each_member's_sign": {"agree": 5, "disagree": 0}, "on_each_pair's_order": {"agree": 0, "disagree": 5, "too_close_to_tell": 5}, "mean_difference": 0.148, "mean_absolute_difference_as_percent_of_the_mean_size": 4.9, "mean_absolute_difference_in_changes_between_members_as_percent_of_their_mean_size": 156.2}, "r²SCAN-D4 against ωB97M-V": {"on_each_member's_sign": {"agree": 5, "disagree": 0}, "on_each_pair's_order": {"agree": 0, "disagree": 3, "too_close_to_tell": 7}, "mean_difference": 0.1, "mean_absolute_difference_as_percent_of_the_mean_size": 4.2, "mean_absolute_difference_in_changes_between_members_as_percent_of_their_mean_size": 127.4}, "B2GP-PLYP-D3(BJ) against ωB97M-V": {"on_each_member's_sign": {"agree": 5, "disagree": 0}, "on_each_pair's_order": {"agree": 6, "disagree": 0, "too_close_to_tell": 4}, "mean_difference": 0.084, "mean_absolute_difference_as_percent_of_the_mean_size": 2.3, "mean_absolute_difference_in_changes_between_members_as_percent_of_their_mean_size": 39.7}, "CCSD(T) against ωB97M-V": {"on_each_member's_sign": {"agree": 5, "disagree": 0}, "on_each_pair's_order": {"agree": 7, "disagree": 0, "too_close_to_tell": 3}, "mean_difference": -0.042, "mean_absolute_difference_as_percent_of_the_mean_size": 2.1, "mean_absolute_difference_in_changes_between_members_as_percent_of_their_mean_size": 63.0}}}, {"quantity": "the threshold at 0 K of dissociative ionisation, in eV", "methods_and_checks": ["A threshold is the least energy that an electron has to bring for the parts at rest, with no barrier or resonance calculated, and a negative one means that the step gives out energy. Single points in PySCF, in a triple-zeta basis with diffuse functions (quadruple zeta for CCSD(T)), on ωB97X-D3(BJ) structures, with a shared spin–orbit shift and, unless the value is vertical, zero-point energy. A member may never have been made. Each ion has the lowest form that any start reached. Other isomers weren't searched for, and may lie lower. The check that follows covers only the members that are marked as within it. On 16 measured thresholds of dissociative ionisation (of halomethanes, three hydrides and three carbonyls), ωB97M-V is off by a mean of 0.25 eV (2.1%), which passes the limit of 3% that was set beforehand, as do its trends."], "members": [{"member": "e⁻ + ZrCp(NH2) → ZrCp⁺ + NH2 + 2 e⁻ (X = Cp)", "ωB97M-V": 9.77, "PBE0-D3(BJ)": 9.7, "r²SCAN-D4": 9.71, "B2GP-PLYP-D3(BJ)": 9.85, "CCSD(T)": 9.94}, {"member": "e⁻ + ZrF(NH2) → ZrF⁺ + NH2 + 2 e⁻ (X = F)", "note": "The singlet of ZrF(NH2) lies too close to its triplet to be sure of its spin.", "ωB97M-V": 10.96, "PBE0-D3(BJ)": 11.01, "r²SCAN-D4": 10.96, "B2GP-PLYP-D3(BJ)": 11.0, "CCSD(T)": 11.04}, {"member": "e⁻ + ZrCl(NH2) → ZrCl⁺ + NH2 + 2 e⁻ (X = Cl)", "note": "The singlet of ZrCl(NH2) lies too close to its triplet to be sure of its spin.", "ωB97M-V": 10.98, "PBE0-D3(BJ)": 10.97, "r²SCAN-D4": 10.94, "B2GP-PLYP-D3(BJ)": 11.0, "CCSD(T)": 11.06}, {"member": "e⁻ + Zr(NH2)2 → Zr(NH2)⁺ + NH2 + 2 e⁻ (X = NH2, amido)", "note": "The methods disagree on the spin of Zr(NH2)2: the triplet is lower in PBE0-D3(BJ) and r²SCAN-D4, by up to 0.05 eV. The relaxed Zr(NH2)2 is taken as the singlet in every method. In ωB97M-V, Zr(NH2)2 is a mixture of spins (⟨S²⟩ is 0.58, against 0.00 for a pure singlet), and no energy is corrected for that.", "ωB97M-V": 10.31, "PBE0-D3(BJ)": 10.21, "r²SCAN-D4": 10.15, "B2GP-PLYP-D3(BJ)": 10.27, "CCSD(T)": 10.43}, {"member": "e⁻ + Zr(NH2)(NMe2) → Zr(NMe2)⁺ (rearranged) + NH2 + 2 e⁻ (X = NMe2, dimethylamido)", "note": "Zr(NMe2)⁺ has 1 new Zr–C contact at a bonding distance (2.59 Å) and 1 new Zr–H contact at a bonding distance (2.32 Å). So this value isn't comparable with an intact ion's. The methods disagree on the spin of Zr(NH2)(NMe2): the triplet is lower in PBE0-D3(BJ) and r²SCAN-D4, by up to 0.04 eV. The relaxed Zr(NH2)(NMe2) is taken as the singlet in every method. In ωB97M-V, Zr(NH2)(NMe2) is a mixture of spins (⟨S²⟩ is 0.56, against 0.00 for a pure singlet), and no energy is corrected for that.", "ωB97M-V": 9.99, "PBE0-D3(BJ)": 9.83, "r²SCAN-D4": 9.79, "B2GP-PLYP-D3(BJ)": 9.9, "CCSD(T)": 10.08}], "agreement": {"margin": 0.05, "all methods": {"on_each_member's_sign": {"agree": 5, "disagree": 0}, "on_each_pair's_order": {"agree": 8, "disagree": 0, "too_close_to_tell": 2}}, "PBE0-D3(BJ) against ωB97M-V": {"on_each_member's_sign": {"agree": 5, "disagree": 0}, "on_each_pair's_order": {"agree": 9, "disagree": 0, "too_close_to_tell": 1}, "mean_difference": -0.058, "mean_absolute_difference_as_percent_of_the_mean_size": 0.7, "mean_absolute_difference_in_changes_between_members_as_percent_of_their_mean_size": 15.0}, "r²SCAN-D4 against ωB97M-V": {"on_each_member's_sign": {"agree": 5, "disagree": 0}, "on_each_pair's_order": {"agree": 9, "disagree": 0, "too_close_to_tell": 1}, "mean_difference": -0.092, "mean_absolute_difference_as_percent_of_the_mean_size": 0.9, "mean_absolute_difference_in_changes_between_members_as_percent_of_their_mean_size": 15.3}, "B2GP-PLYP-D3(BJ) against ωB97M-V": {"on_each_member's_sign": {"agree": 5, "disagree": 0}, "on_each_pair's_order": {"agree": 8, "disagree": 0, "too_close_to_tell": 2}, "mean_difference": 0.002, "mean_absolute_difference_as_percent_of_the_mean_size": 0.5, "mean_absolute_difference_in_changes_between_members_as_percent_of_their_mean_size": 12.4}, "CCSD(T) against ωB97M-V": {"on_each_member's_sign": {"agree": 5, "disagree": 0}, "on_each_pair's_order": {"agree": 9, "disagree": 0, "too_close_to_tell": 1}, "mean_difference": 0.108, "mean_absolute_difference_as_percent_of_the_mean_size": 1.0, "mean_absolute_difference_in_changes_between_members_as_percent_of_their_mean_size": 6.5}}}, {"quantity": "the threshold at 0 K of dissociative attachment, with the electron on what remains, in eV", "methods_and_checks": ["A threshold is the least energy that an electron has to bring for the parts at rest, with no barrier or resonance calculated, and a negative one means that the step gives out energy. Single points in PySCF, in a triple-zeta basis with diffuse functions (quadruple zeta for CCSD(T)), on ωB97X-D3(BJ) structures, with a shared spin–orbit shift and, unless the value is vertical, zero-point energy. A member may never have been made. Each ion has the lowest form that any start reached. Other isomers weren't searched for, and may lie lower. Thresholds of attachment aren't checked against measurements."], "members": [{"member": "e⁻ + ZrCp(NH2) → ZrCp⁻ + NH2 (X = Cp)", "note": "In ωB97M-V, ZrCp⁻ is a mixture of spins (⟨S²⟩ is 2.20, against 2.00 for a pure triplet), and no energy is corrected for that.", "ωB97M-V": 3.78, "PBE0-D3(BJ)": 3.61, "r²SCAN-D4": 3.57, "B2GP-PLYP-D3(BJ)": 3.85, "CCSD(T)": 3.62}, {"member": "e⁻ + ZrF(NH2) → ZrF⁻ + NH2 (X = F)", "note": "The singlet of ZrF(NH2) lies too close to its triplet to be sure of its spin. In the reference determinant of B2GP-PLYP-D3(BJ), ZrF⁻ is a mixture of spins (⟨S²⟩ is 2.21, against 2.00 for a pure triplet), which makes B2GP-PLYP-D3(BJ) less sure.", "ωB97M-V": 3.41, "PBE0-D3(BJ)": 3.46, "r²SCAN-D4": 3.47, "B2GP-PLYP-D3(BJ)": 3.59, "CCSD(T)": 3.36}, {"member": "e⁻ + ZrCl(NH2) → ZrCl⁻ + NH2 (X = Cl)", "note": "The singlet of ZrCl(NH2) lies too close to its triplet to be sure of its spin. In the reference determinant of B2GP-PLYP-D3(BJ), ZrCl⁻ is a mixture of spins (⟨S²⟩ is 2.22, against 2.00 for a pure triplet), which makes B2GP-PLYP-D3(BJ) less sure.", "ωB97M-V": 3.33, "PBE0-D3(BJ)": 3.4, "r²SCAN-D4": 3.37, "B2GP-PLYP-D3(BJ)": 3.46, "CCSD(T)": 3.29}, {"member": "e⁻ + Zr(NH2)2 → Zr(NH2)⁻ + NH2 (X = NH2, amido)", "note": "The methods disagree on the spin of Zr(NH2)2: the triplet is lower in PBE0-D3(BJ) and r²SCAN-D4, by up to 0.05 eV. The relaxed Zr(NH2)2 is taken as the singlet in every method. In ωB97M-V, Zr(NH2)2 is a mixture of spins (⟨S²⟩ is 0.58, against 0.00 for a pure singlet), and no energy is corrected for that. Its own record has more doubts.", "ωB97M-V": 3.81, "PBE0-D3(BJ)": 3.75, "r²SCAN-D4": 3.7, "B2GP-PLYP-D3(BJ)": 3.87, "CCSD(T)": 3.75}, {"member": "e⁻ + Zr(NH2)(NMe2) → Zr(NMe2)⁻ + NH2 (X = NMe2, dimethylamido)", "note": "The methods disagree on the spin of Zr(NH2)(NMe2): the triplet is lower in PBE0-D3(BJ) and r²SCAN-D4, by up to 0.04 eV. The relaxed Zr(NH2)(NMe2) is taken as the singlet in every method. In ωB97M-V, Zr(NH2)(NMe2) is a mixture of spins (⟨S²⟩ is 0.56, against 0.00 for a pure singlet), and no energy is corrected for that. Its own record has more doubts.", "ωB97M-V": 3.83, "PBE0-D3(BJ)": 3.77, "r²SCAN-D4": 3.72, "B2GP-PLYP-D3(BJ)": 3.92, "CCSD(T)": 3.79}], "agreement": {"margin": 0.05, "all methods": {"on_each_member's_sign": {"agree": 5, "disagree": 0}, "on_each_pair's_order": {"agree": 7, "disagree": 0, "too_close_to_tell": 3}}, "PBE0-D3(BJ) against ωB97M-V": {"on_each_member's_sign": {"agree": 5, "disagree": 0}, "on_each_pair's_order": {"agree": 7, "disagree": 0, "too_close_to_tell": 3}, "mean_difference": -0.034, "mean_absolute_difference_as_percent_of_the_mean_size": 2.3, "mean_absolute_difference_in_changes_between_members_as_percent_of_their_mean_size": 42.1}, "r²SCAN-D4 against ωB97M-V": {"on_each_member's_sign": {"agree": 5, "disagree": 0}, "on_each_pair's_order": {"agree": 7, "disagree": 0, "too_close_to_tell": 3}, "mean_difference": -0.066, "mean_absolute_difference_as_percent_of_the_mean_size": 2.9, "mean_absolute_difference_in_changes_between_members_as_percent_of_their_mean_size": 49.3}, "B2GP-PLYP-D3(BJ) against ωB97M-V": {"on_each_member's_sign": {"agree": 5, "disagree": 0}, "on_each_pair's_order": {"agree": 7, "disagree": 0, "too_close_to_tell": 3}, "mean_difference": 0.106, "mean_absolute_difference_as_percent_of_the_mean_size": 2.9, "mean_absolute_difference_in_changes_between_members_as_percent_of_their_mean_size": 21.4}, "CCSD(T) against ωB97M-V": {"on_each_member's_sign": {"agree": 5, "disagree": 0}, "on_each_pair's_order": {"agree": 7, "disagree": 0, "too_close_to_tell": 3}, "mean_difference": -0.07, "mean_absolute_difference_as_percent_of_the_mean_size": 1.9, "mean_absolute_difference_in_changes_between_members_as_percent_of_their_mean_size": 18.6}}}]}